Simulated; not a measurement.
{"formula": "Mo2(PO4)3", "space_group": "P-1", "property": "altermagnetism and spin splitting", "method": {"name": "r²SCAN+U (U = 2.7 eV on Mo)", "program": "dft", "known_error": "Its classing of a given order agreed with a second analysis for all 137 antiferromagnets in our tests, so it is as sure as the calculated order and structure."}, "notes": ["These values belong to the calculated collinear order, which may well not be the real one, and another order would have others.", "The remaining notes are on the crystal's structure and ground state.", "The gap in r²SCAN+U may be too narrow, but a U on Mo or W can also open a gap in a crystal that is really a metal.", "r²SCAN+U can choose the wrong magnetic order, or give one to a crystal that really has none."], "caution": "The crystal's structure or ground state is in some doubt; see the notes after the results.", "structure": {"cell": {"a": 8.53, "b": 8.566, "c": 8.849, "alpha": 61.55, "beta": 61.86, "gamma": 60.67}, "sites": [["Mo", "2i", 0.1365, 0.1418, 0.0763], ["Mo", "2i", 0.361, 0.3588, 0.431], ["P", "2i", 0.0346, 0.7492, 0.2507], ["P", "2i", 0.2453, 0.539, 0.7455], ["P", "2i", 0.471, 0.0255, 0.2499], ["O", "2i", 0.0001, 0.1905, 0.9314], ["O", "2i", 0.0813, 0.9071, 0.2379], ["O", "2i", 0.0972, 0.7311, 0.7657], ["O", "2i", 0.1511, 0.2546, 0.5982], ["O", "2i", 0.1893, 0.3806, 0.9137], ["O", "2i", 0.1935, 0.5623, 0.2667], ["O", "2i", 0.248, 0.5297, 0.5759], ["O", "2i", 0.2847, 0.0965, 0.2055], ["O", "2i", 0.3671, 0.9913, 0.925], ["O", "2i", 0.4368, 0.5284, 0.7296], ["O", "2i", 0.462, 0.1771, 0.2999], ["O", "2i", 0.476, 0.8401, 0.401]], "relaxed_in": "r²SCAN+U (U = 2.7 eV on Mo)", "starting_structure": "a calculated one from the Alexandria database"}, "values": {"is_altermagnet": false, "largest_spin_moment_within_a_sphere_μB": 1.12}, "ground_state": {"method": "r²SCAN+U", "program": "dft", "energy_above_hull_meV_per_atom": 14, "magnetic_order": "antiferromagnetic"}, "notes_on_the_results": {"notes": ["In the calculated order, spins are opposed in all of the Mo1–Mo2 pairs at 4.77 Å and in all of the Mo2–Mo2 pairs at 4.91 Å. An element's sites are numbered as they come in the structure. The real crystal's pattern can be another.", "It isn't an altermagnet, since an inversion takes one spin's atoms to the other's, which makes the two spins' bands the same at every k-point. None of the orders that were searched is one.", "The remaining notes are on the crystal's structure and ground state.", "Another structure of this formula, one from the Materials Project in space group P2_1/c, lies 14 meV per atom below the crystal."]}}